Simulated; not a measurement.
{"formula": "LaMgSn6", "space_group": "P4/mmm", "property": "plasma frequency and Fermi velocity", "method": {"name": "r²SCAN", "program": "The DFT code and BoltzTraP2 26.3.1", "known_error": "In our tests on 28 metals, its plasma frequencies missed the measured ones by 13% in the median and were mostly too high, most of all in the magnets Fe and FeSn, at 1.7 and 2.6 times the measured."}, "notes": ["BoltzTraP2 interpolated the bands from 1595 irreducible k-points. The sums over the Fermi surface are at 300 K, without spin–orbit coupling. The plasma frequency is Drude's, unscreened. All electrons are taken to have one mean free path λ, which isn't calculated. Correlations that make electrons heavier are left out.", "The remaining notes are on the crystal's structure and ground state.", "r²SCAN puts grey tin, the reference for Sn, about 0.1 eV per atom too far below white tin, the metal (against the real difference in Mehl et al., arXiv:2010.07168). So a metal's formation energy can be about 0.1 eV too high for each Sn atom, as our fit to measured intermetallics also finds, with a wide scatter. That changes its energy above the hull only where elemental Sn is a competing phase."], "values": {"plasma_frequency_eV": 5.44, "rms_fermi_velocity_1e5_m_per_s": 8.24, "resistivity_times_mean_free_path_1e-16_ohm_m2": 14.8, "lowest_plasma_frequency_eV": 4.83, "highest_plasma_frequency_eV": 5.73, "resistivity_times_mean_free_path_along_best_axis_1e-16_ohm_m2": 13.7, "resistivity_times_mean_free_path_along_worst_axis_1e-16_ohm_m2": 17.9}, "structure": {"cell": {"a": 6.874, "c": 4.494}, "sites": [["La", "1a", 0, 0, 0], ["Mg", "1c", 0.5, 0.5, 0], ["Sn", "2f", 0, 0.5, 0], ["Sn", "4k", 0.2706, 0.2706, 0.5]], "relaxed_in": "r²SCAN", "starting_structure": "a calculated one from the Alexandria database"}, "ground_state": {"method": "r²SCAN", "program": "dft", "energy_above_hull_meV_per_atom": 71, "magnetic_order": "none"}, "notes_on_the_results": {"notes": ["The plasma frequency is 5.73 eV in the ab plane and 4.83 along c, with a root mean square of 5.44. On their own k-mesh, these sums have 0.44 states per eV and atom at the Fermi level.", "The resistivity times λ is 13.7 × 10⁻¹⁶ Ω m² in the ab plane and 17.9 along c, with a harmonic mean of 14.8."]}, "run_times": {"this_property": ["r²SCAN single point with band energies, 2 runs (8 atoms, 192 k-points): 11 s (bands at 48 k-points) and 13 s (bands at 110 k-points) on 4 vCPUs (AMD EPYC).", "r²SCAN single point with band energies, 7 runs (8 atoms, 192 k-points): from 8 s (bands at 252 k-points) to 45 s (bands at 1,595 k-points) on 16 vCPUs (AMD EPYC), summing to 2.0 min.", "BoltzTraP2, band interpolation and Boltzmann transport, 5 runs (8 atoms, 8 bands): from 8 s (48 irreducible k-points) to 26 s (1,595 irreducible k-points) on 4 vCPUs (AMD EPYC), summing to 71 s.", "Together these used 39 vCPU-minutes."]}}